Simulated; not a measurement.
{"formula": "Nb3Rh", "space_group": "Fm-3m", "property": "relaxed structure and formation energy", "method": {"name": "r²SCAN", "program": "dft", "known_error": "On alloys and other crystals with few anions or none in our tests, it missed measured formation enthalpies by 0.05 eV per atom and volumes by 1.5% on average. Its competing phases and elements may have used any of our builds. Put on one zero, their energies agreed within 0.13 meV per atom in nine of ten, but about one magnetic run in fifty ended in another state."}, "notes": ["A learned potential took the relaxation's first steps, and DFT finished it. No distortion of lower symmetry was looked for, except any that an order of spins or orbitals brings, so the crystal may be unstable against one.", "The hull is built from a list of measured and predicted phases of these elements, in the same method. Most of those were relaxed by a learned potential and then loosely by DFT, which in a few left the potential's cell as it was.", "In our tests the cohesive energies of 22 transition metals missed by 0.4 eV per atom on average, and a compound carries its elements' errors in proportion.", "The states at the Fermi level are averaged over about 0.1 eV.", "A label such as Nb1 counts that element's sites, in the structure's order.", "The formation energy is relative to bcc Nb and fcc Rh."], "values": {"formation_energy_eV_per_atom": -0.234, "energy_above_hull_meV_per_atom": 81, "cohesive_energy_eV_per_atom": 6.42, "band_gap_eV": 0.0, "states_at_fermi_level_per_eV_per_atom": 0.59, "unenhanced_sommerfeld_coefficient_mJ_per_K2_per_mol_of_atoms": 1.4, "density_g_per_cm3": 9.48, "volume_Å3_per_atom": 16.71, "magnetic_order": "none", "dimensions_of_bonding": 3, "is_polar": false, "nearest_neighbours_Å": {"Nb–Nb": 2.79, "Nb–Rh": 2.79}, "neighbours": {"Nb1": "8 Nb at 2.79 Å and 6 Rh at 3.22 Å", "Nb2": "10 Nb (4 at 2.79 and 6 at 3.22 Å) and 4 Rh at 2.79 Å", "Rh": "14 Nb (8 at 2.79 and 6 at 3.22 Å)"}, "lowest_mixture_of_other_formulas": [{"formula": "Nb2Rh", "space_group": "P4_2/mnm", "share_of_atoms": 0.625, "formation_energy_eV_per_atom": -0.365, "structure_is_from": "Alexandria"}, {"formula": "Nb8Rh", "space_group": "I4/mmm", "share_of_atoms": 0.375, "formation_energy_eV_per_atom": -0.157, "structure_is_from": "OQMD"}], "energy_above_that_mixture_meV_per_atom": 53}, "measured": ["Measured on Nb3Rh (A15, Pm-3n): band gap 0 eV (a metal, no gap).", "Measured on Nb3Rh (Pm-3n): band gap 0 eV (a metal, no gap).", "Measured on Nb3Rh (Pm-3n): volume 16.73 Å³/atom (diffraction)."], "structure": {"cell": {"a": 6.442}, "sites": [["Nb", "4a", 0, 0, 0], ["Nb", "8c", 0.25, 0.25, 0.25], ["Rh", "4b", 0.5, 0.5, 0.5]], "relaxed_in": "r²SCAN", "before_relaxation": {"source": "a calculated one from the Alexandria database", "space_group": "Fm-3m", "cell": {"a": 6.49}, "sites": [["Nb", "4a", 0, 0, 0], ["Nb", "8c", 0.25, 0.25, 0.25], ["Rh", "4b", 0.5, 0.5, 0.5]]}}, "notes_on_the_results": {"notes": ["The crystal lies 81 meV per atom above another structure of this formula, a measured one (COD 1538197) in space group Pm-3n. That structure has a formation energy of −0.315 eV per atom and 17.0 Å³ per atom, and is listed with 8 atoms in its primitive cell. On its own mesh of k-points, that structure's gap is zero in r²SCAN.", "No lower state came from starting with parallel or opposed spins."]}, "run_times": {"relaxation_and_ground_state": ["The learned potential PET-MAD, first guess at the structure, which DFT may not use (4 atoms): 9 s on 4 vCPUs (Intel Xeon).", "r²SCAN single point, 12 runs: from 4 s (4 atoms, 8×8×8 k-mesh, spin-polarised, light settings) to 24 s (8 atoms, 256 k-points, spin-polarised, light settings) on 4 vCPUs (Intel Xeon), summing to 1.9 min.", "r²SCAN relaxation, 2 runs (4 atoms): 5 s (8×8×8 k-mesh, 5 steps) and 16 s (15×15×15 k-mesh, 4 steps) on 4 vCPUs (Intel Xeon).", "r²SCAN single point with band energies (4 atoms, 9×9×9 k-mesh, bands at 132 k-points): 5 s on 4 vCPUs (Intel Xeon).", "Together these used 10 vCPU-minutes."]}}